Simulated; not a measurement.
{"property": "XPS core-level shifts at a defect", "host": "hafnon, HfSiO₄", "formula": "HfSiO4", "space_group": "I4_1/amd", "defect": "P on a site of Si next to Y on a site of Hf", "symbol": "P_Si–Y_Hf(0)", "charge": 0, "series": ["Core-level shifts of Y in hafnon, HfSiO₄", "Core-level shifts of P in hafnon, HfSiO₄", "Core-level shifts of the host's atoms around a guest on a site of Si next to Y on a site of Hf in hafnon, HfSiO₄"], "method": "Every value is calculated by DFT, and not measured, in the plane-wave PAW program VASP 6.6.1. The cell has 180 sites, on a lattice from r²SCAN in our DFT code, with one mean-value k-point, a cutoff of 410 eV and the PAW files Hf_sv_GW, O, P_GW, Si_GW and Y_sv. The start is the lowest state of this charge in an earlier search of many sites, shapes and spins, in r²SCAN and HSE06. Its relaxation is in the meta-GGA r²SCAN, as a closed shell. That state's bonds, charges and core levels are used to choose at most three atoms, within 5.5 Å of the defect. On that structure, r²SCAN, the screened hybrid HSE06 and the GGA PBEsol give each one's binding energy as the difference of two total energies (ΔSCF), without and with a whole core hole. Its electron leaves the cell, the valence electrons relax, and the atoms and the other core electrons are held. The hole has no spin, and there is no spin–orbit coupling. Such an energy holds a constant of the PAW file, so only its shift is given, from a reference in the same supercell. Our own code aligns each cell with the perfect one by its far atoms' core levels, and takes out the potential of a charged defect's images, as Kumagai and Oba's point charges (Phys. Rev. B 89, 195205) in the crystal's calculated static permittivity. Bader charges are from critic2, with the smooth valence density summed in the whole density's basins, so they can differ from all-electron ones. The warm-ups start from neutral atoms' density, which in a charged cell draws a harmless warning from VASP's mixer (BRMIX).", "definitions": "A positive shift is to a higher binding energy. It's that between two peaks of one sample, with one Fermi level, in the limit of few defects. A defect that moves the Fermi level also moves all the peaks together, which isn't counted. A charged defect's own potential is counted, with no screening by free carriers or by a nearby defect of the other sign. The initial-state part is from the Kohn–Sham core level in the ground state, and the screening part is the rest, which is negative where the electrons screen the hole better than at the reference. The final state is the one that an SCF with a closed shell reached, and there are no satellites, widths or intensities. Few atoms lie beside a dilute defect, so a shift doesn't show that its peak could be seen. A small v is a vacancy.", "lab_check": "This method missed its lab check, whose mark was a mean miss of 25%. On 36 shifts of a host's atom with one or two known bonds changed, r²SCAN's mean miss was 0.63 eV, or 56% of the measured shifts' mean size (59% in HSE06 and 52% in PBEsol). Of the 34 that were measured at 0.3 eV or more, it gave 33 the right sign and 1 almost no shift, but it gave the smaller shift of Si–H in silicon the wrong sign. All are lines of O, C, Si, Ge or As, so no metal's line was checked, and none was measured at a lone defect in a bulk crystal. They are of the same bond at a surface, at an interface or in a film, where its strain, screening and charge differ. Our shift was too large in 13 of the 14 where our defect was charged (mostly O–H), and too small in 15 of the 22 where it was neutral. On 6 shifts between two forms of a guest, mostly in heavily doped or implanted samples, r²SCAN's mean miss was 2.55 eV (89%), with every sign right. Most of that miss is from two shifts in SiO₂ between forms of opposite charge, which it made about 2.5 times too large.", "known_error": "In our tests in r²SCAN, a cell about twice as large moved 35 shifts at 16 charged defects by a mean 0.02 eV (1.5% of their mean size) and at most 0.08, and 12 shifts at 6 neutral ones by a mean 0.04 eV (6%) and at most 0.15, at a deep defect in silicon. A cutoff of 600 eV with harder PAW files for the light elements moved 20 shifts by a mean 0.01 eV (0.7%). Like atoms' core levels in the perfect cells differ by up to 0.04 eV, and mostly by under 0.01, so a shift of under 0.1 eV means little. Searching 61 defects again, with three times the random moves, found a lower state at 7 of their 183 stable charges (4%).", "notes": ["In our tests on a few gas molecules, the frozen core of this PAW file for P made P 2p shifts about 8% larger than all-electron ΔSCF's in PySCF."], "lines": [{"line": "Y 3d", "atom": "Y1", "which": "the defect's own Y", "neighbours_in_r²SCAN": "8 O at 2.22 to 2.43 Å", "Bader_charge_in_r²SCAN_e": 2.3, "against": "the line of Y_Hf(-1) in the same crystal", "shift_eV": {"r²SCAN": 0.48, "HSE06": 0.49, "PBEsol": 0.47}, "agreement_between_methods": "The three methods agree on the sign. They span 0.02 eV, or 4% of their mean size.", "parts_in_r²SCAN_eV": {"initial_state": 0.47, "screening": 0.01}, "alignment_and_images_included_in_r²SCAN_eV": 0.27, "reference_sites_in_r²SCAN": [{"neighbours": "8 O at 2.22 to 2.38 Å", "Bader_charge_e": 2.29}]}, {"line": "P 2p", "atom": "P2", "which": "the defect's own P", "neighbours_in_r²SCAN": "4 O at 1.53 to 1.55 Å", "Bader_charge_in_r²SCAN_e": 3.75, "against": "the line of P_Si(+1) in the same crystal", "shift_eV": {"r²SCAN": -0.44, "HSE06": -0.45, "PBEsol": -0.43}, "agreement_between_methods": "The three methods agree on the sign. They span 0.02 eV, or 5% of their mean size.", "parts_in_r²SCAN_eV": {"initial_state": -0.47, "screening": 0.03}, "alignment_and_images_included_in_r²SCAN_eV": -0.31, "reference_sites_in_r²SCAN": [{"neighbours": "4 O at 1.54 Å", "Bader_charge_e": 3.75}]}, {"line": "O 1s", "atom": "O3", "which": "the O whose bonds the defect changes most, or one of several such, which is on or near a site of its own, 1.5 Å from the nearest part of the defect", "neighbours_in_r²SCAN": "1 P at 1.53 Å, 1 Hf at 2.21 Å and 1 Y at 2.43 Å", "Bader_charge_in_r²SCAN_e": -1.5, "against": "the line of O in the perfect crystal", "shift_eV": {"r²SCAN": 0.92, "HSE06": 0.92, "PBEsol": 0.86}, "agreement_between_methods": "The three methods agree on the sign. They span 0.06 eV, or 7% of their mean size.", "parts_in_r²SCAN_eV": {"initial_state": 0.68, "screening": 0.24}, "alignment_and_images_included_in_r²SCAN_eV": -0.04, "reference_sites_in_r²SCAN": [{"neighbours": "1 Si at 1.62 Å and 2 Hf at 2.12 to 2.26 Å", "Bader_charge_e": -1.48}]}], "structure_in_r²SCAN": {"shape": "One Y lies on an 8-fold site of Hf, with 8 O at 2.22 to 2.43 Å. One P lies on a 4-fold site of Si, with 4 O at 1.53 to 1.55 Å. Those two atoms are 3.05 Å apart.", "largest_force_eV_per_Å": 0.02, "triplet_above_the_closed_shell_at_this_structure_and_k_point_eV": 6.05, "nearest_and_most_shifted_atoms": {"columns": "atom, x, y and z (Å from the defect's middle), Bader charge (e), and initial-state shift (eV; Hf 4f, O 1s, P 2p, Si 2p and Y 3d) from its own site in the perfect crystal, or for one of the defect's own atoms from its reference", "rows": ["Y1 0.000 0.000 -1.525 +2.30 +0.47", "P2 0.000 0.000 1.525 +3.75 -0.47", "O3 -1.209 0.000 0.587 -1.50 +0.68", "O4 1.209 0.001 0.587 -1.50 +0.68", "O5 0.001 -1.181 2.527 -1.48 +0.92", "O6 -0.002 1.181 2.527 -1.48 +0.92", "O7 -2.192 -0.004 -1.842 -1.50 -0.40", "O8 2.193 0.004 -1.842 -1.50 -0.40", "O9 0.002 -2.175 -1.097 -1.51 -0.48", "O10 -0.002 2.175 -1.097 -1.51 -0.48", "O11 0.000 1.260 -3.504 -1.50 -0.36", "O12 0.001 -1.261 -3.504 -1.50 -0.36", "Si13 0.000 0.000 -4.513 +3.19 -0.25", "Hf14 0.000 0.000 4.519 +2.73 +0.20", "O15 2.059 0.001 4.047 -1.48 +0.07", "O16 -2.059 -0.001 4.048 -1.48 +0.07"]}, "references": {"P_Si(+1)": "One P lies on a 4-fold site of Si, with 4 O at 1.54 Å.", "Y_Hf(-1)": "One Y lies on an 8-fold site of Hf, with 8 O at 2.22 to 2.38 Å."}, "primitive_cell_Å": ["3.2906 3.2906 2.9854", "-3.2906 -3.2906 2.9854", "3.2906 -3.2906 -2.9854"], "supercell_matrix": [[3, 1, 1], [-1, 0, 2], [-2, -3, -2]], "nearest_image_Å": 13.7}, "run_times": ["r²SCAN relaxation in VASP, with core levels and a triplet's single point, 3 runs (180 atoms): 1,445 to 2,601 s each on 16 vCPUs (AMD EPYC, Intel Xeon).", "r²SCAN relaxation of the perfect cell in VASP, with core levels (180 atoms): 632 s on 16 vCPUs (AMD EPYC).", "r²SCAN single point in VASP, and its Bader charges in critic2, 4 runs (180 atoms): 310 to 418 s each on 16 vCPUs (AMD EPYC, Intel Xeon).", "r²SCAN single points without a core hole and with each, in VASP, from a semilocal warm-up, 4 runs (180 atoms): 942 to 1,521 s each on 16 vCPUs (AMD EPYC, Intel Xeon).", "HSE06 single point without a core hole, in VASP, from a semilocal warm-up, 4 runs (180 atoms): 2,063 to 2,858 s each on 16 vCPUs (AMD EPYC).", "HSE06 single point with a core hole, in VASP, from a semilocal warm-up, 6 runs (180 atoms): 1,909 to 2,902 s each on 16 vCPUs (AMD EPYC, Intel Xeon).", "PBEsol single points without a core hole and with each, in VASP, from a semilocal warm-up, 4 runs (180 atoms): 428 to 1,162 s each on 16 vCPUs (AMD EPYC).", "PBEsol single point without a core hole, in VASP, from a semilocal warm-up (180 atoms): 259 s on 16 vCPUs (AMD EPYC)."]}